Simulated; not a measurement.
{"formula": "BaMn2TiSi2O10", "space_group": "P2_1/m", "property": "electric field gradients and quadrupole couplings", "method": {"name": "r²SCAN+U (U = 1.7 eV on Mn and 1.4 eV on Ti)", "program": "dft", "known_error": "In our tests on 74 crystals, none a known magnet or with a U, 83 quadrupole couplings lay typically 10% from the measured ones, but small ones can be far off, and in four salts with nearly degenerate d orbitals Fe's Mössbauer splittings were mostly 1.6 to 3 times too large."}, "notes": ["The gradients are for atoms at rest. Vzz is the tensor's principal value of largest size. A coupling is the size of eQVzz/h, for the isotope's tabulated quadrupole moment Q (Stone, IAEA, INDC(NDS)-0833, 2021). A site's number counts its element's sites in the structure's order.", "The gradients are those of the magnetic state, whose order, uneven filling of the orbitals or slight distortion can give a site a gradient or an asymmetry that the structure's symmetry forbids. Where it makes a site's atoms differ, the largest is given. An NQR line leaves out the hyperfine field of that order, which would split it.", "The remaining notes are on the crystal's structure and ground state.", "In our tests on oxides, the gap in r²SCAN with a U missed measured ones by 0.5 eV on average, and was about as often too wide as too narrow.", "r²SCAN+U can choose the wrong magnetic order, or give one to a crystal that really has none."], "caution": "Some of these results are doubtful; see the notes after them.", "values": {"sites": {"Ba": {"Vzz_1e21_V_per_m2": -9.67, "asymmetry": 0.38, "isotope": "137Ba", "quadrupole_coupling_size_MHz": 55.2, "highest_NQR_line_MHz": 28.3}, "Mn1": {"Vzz_1e21_V_per_m2": 6.37, "asymmetry": 0.08, "Vzz_axis": "at 56° to its shortest bond (to O)", "isotope": "55Mn", "quadrupole_coupling_size_MHz": 50.9, "highest_NQR_line_MHz": 15.2}, "Mn2": {"Vzz_1e21_V_per_m2": -1.99, "asymmetry": 0.46, "Vzz_axis": "at 16° to its shortest bond (to O)", "isotope": "55Mn", "quadrupole_coupling_size_MHz": 15.8, "highest_NQR_line_MHz": 4.58}, "Ti": {"Vzz_1e21_V_per_m2": 4.52, "asymmetry": 0.22, "isotope": "49Ti", "quadrupole_coupling_size_MHz": 27.0, "highest_NQR_line_MHz": 5.76}, "Si": {"Vzz_1e21_V_per_m2": 1.99, "asymmetry": 0.7}, "O1": {"Vzz_1e21_V_per_m2": -4.34, "asymmetry": 0.18, "isotope": "17O", "quadrupole_coupling_size_MHz": 2.69, "highest_NQR_line_MHz": 0.802}, "O2": {"Vzz_1e21_V_per_m2": 7.86, "asymmetry": 0.09, "isotope": "17O", "quadrupole_coupling_size_MHz": 4.87, "highest_NQR_line_MHz": 1.46}, "O3": {"Vzz_1e21_V_per_m2": 0.61, "asymmetry": 0.82, "isotope": "17O", "quadrupole_coupling_size_MHz": 0.38, "highest_NQR_line_MHz": 0.104}, "O4": {"Vzz_1e21_V_per_m2": -4.13, "asymmetry": 0.1, "isotope": "17O", "quadrupole_coupling_size_MHz": 2.56, "highest_NQR_line_MHz": 0.766}, "O5": {"Vzz_1e21_V_per_m2": 5.0, "asymmetry": 0.31, "isotope": "17O", "quadrupole_coupling_size_MHz": 3.09, "highest_NQR_line_MHz": 0.912}, "O6": {"Vzz_1e21_V_per_m2": -3.59, "asymmetry": 0.97, "isotope": "17O", "quadrupole_coupling_size_MHz": 2.22, "highest_NQR_line_MHz": 0.591}, "O7": {"Vzz_1e21_V_per_m2": 5.27, "asymmetry": 0.65, "isotope": "17O", "quadrupole_coupling_size_MHz": 3.26, "highest_NQR_line_MHz": 0.914}}}, "structure": {"cell": {"a": 5.32, "b": 6.832, "c": 11.182, "beta": 94.9}, "sites": [["Ba", "2e", 0.2679, 0.25, 0.4333], ["Mn", "2a", 0, 0, 0], ["Mn", "2e", 0.4956, 0.25, 1.0004], ["Ti", "2e", 0.7765, 0.25, 0.6672], ["Si", "4f", 0.2932, 0.5194, 0.7541], ["O", "2e", 0.1872, 0.25, 0.0692], ["O", "2e", 0.6832, 0.25, 0.2644], ["O", "2e", 0.7973, 0.25, 0.5156], ["O", "2e", 0.8044, 0.25, 0.9321], ["O", "4f", 0.0087, 0.0424, 0.7125], ["O", "4f", 0.3511, 0.0136, 0.899], ["O", "4f", 0.5009, 0.5632, 0.3298]], "relaxed_in": "r²SCAN+U (U = 1.7 eV on Mn and 1.4 eV on Ti)", "starting_structure": "a calculated one from the Alexandria database"}, "ground_state": {"method": "r²SCAN+U", "program": "dft", "energy_above_hull_meV_per_atom": 87, "magnetic_order": "ferromagnetic", "kind_of_order_is_decided_in_this_method": false}, "notes_on_the_results": {"notes": ["By Löwdin's projections, Mn1's d orbitals hold 5.01 electrons, and dxy + dx²−y² − (dxz + dyz)/2 − dz² is +0.14, with z along the axis of Vzz; Mn2's d orbitals hold 5.01 electrons, and dxy + dx²−y² − (dxz + dyz)/2 − dz² is +0.29, with z along the axis of Vzz. These counts move charge from anions to cations, so they compare only between sites with like neighbours, and to about 0.03 electron. A positive imbalance makes Vzz more positive, but uneven p orbitals, which aren't counted, often outweigh it.", "Where the asymmetry is near 1, Vzz's sign and axis say little.", "The remaining notes are on the crystal's structure and ground state.", "The magnetic order is undecided, since the lowest states are too close to rank with confidence.", "The electrons with a U may settle in several states, and this is the lowest that a search found in this cell."]}, "run_times": {"this_property": ["r²SCAN+U single point with electric field gradients (32 atoms, 112 k-points, spin-polarised): 55 s on 16 vCPUs (AMD EPYC).", "r²SCAN+U single point (32 atoms, 112 k-points, spin-polarised): 71 s on 16 vCPUs (AMD EPYC).", "Together these used 34 vCPU-minutes."]}}